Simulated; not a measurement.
{"formula": "Ca3HfRh4", "space_group": "P4/mmm", "property": "optical response and colour of a metal", "method": {"name": "r²SCAN", "program": "dft", "known_error": "In our tests on 21 metals, its reflectance near 633 nm missed the measured one by 4 percentage points in the median, but by 19 to 28 in copper, TiN and AuAl₂, and in an earlier test by 38 in VN."}, "notes": ["The spectrum is that of independent particles, without local fields or spin–orbit coupling. The free electrons' damping isn't calculated, but taken as 0.1 eV. The transitions between bands are smeared by 0.1 eV, and their lifetimes, which would smooth peaks and dips, are left out.", "A reflectance is a flat surface's at normal incidence, and the colour is that of its mirror reflection in daylight. They and ε are means over polarisations. The film is free-standing and has that mean ε, and the sunlight is AM1.5G. The sphere is far smaller than the wavelength, and a value for a range is a mean over photon energy.", "The lowest plasmon is taken as the first energy at which ε₁ rises through zero with an ε₂ under 2, or under 5 if that zero is sharp. The strongest peak of energy loss can lie far higher. Over 8 eV ε₁ often grazes zero, so the plasmon can be many eV wide, and another zero could have counted. Its energy hasn't been tested against measurement."], "values": {"unscreened_plasma_energy_of_free_electrons_eV": 4.89, "polarisation_of_plasmon_and_onset": "none, as they are those of the mean ε", "lowest_plasmon_eV": 11.09, "interband_onset_eV": null, "reflectance_percent": {"450 nm": 40, "550 nm": 53, "633 nm": 60, "650 nm": 62}, "permittivity_at_633_nm": {"ε1": -6.7, "ε2": 9.9}, "interband_ε2": {"0.5 eV": 94, "0.75 eV": 52, "1 eV": 33, "1.25 eV": 18, "1.5 eV": 14, "2 eV": 9.3, "3 eV": 6.4, "5 eV": 9.8}, "plasmonic_quality_−ε1/ε2_at_633_nm": 0.68, "colour_CIELAB": {"L*": 78, "a*": 1, "b*": 14, "C*": 14}, "sunlight_absorbed_by_an_opaque_piece_percent": 37, "daylight_through_a_10_nm_film_percent": 42, "width_of_hyperbolic_range_eV": 0.0, "absorption_of_a_small_sphere_in_water_um2_per_um3": {"400 to 700 nm": 30, "700 to 1350 nm": 5.7}, "mean_interband_ε2_from_800_to_2500_nm": 38}, "structure": {"cell": {"a": 3.3, "c": 13.904}, "sites": [["Ca", "1a", 0, 0, 0], ["Ca", "2g", 0, 0, 0.2506], ["Hf", "1b", 0, 0, 0.5], ["Rh", "2h", 0.5, 0.5, 0.127], ["Rh", "2h", 0.5, 0.5, 0.394]], "relaxed_in": "r²SCAN", "starting_structure": "a calculated one from the Alexandria database"}, "ground_state": {"method": "r²SCAN", "program": "dft", "energy_above_hull_meV_per_atom": 61, "magnetic_order": "none"}, "notes_on_the_results": {"notes": ["The mean ε₁ first rises through zero at 2.90 eV, but with an ε₂ of 6.5 that is too damped to count as a plasmon. The lowest zero that is sharp, or has little loss, is the plasmon at 11.09 eV.", "Up to 8 eV, the mean ε₂ of the transitions between bands has local peaks of 94 at 0.5 eV and 9.8 at 5.0 eV. It is already over 1 at 0.3 eV, the lowest energy that is looked at, so no onset is given. A clear window, in which it stays under 1 just above the plasmon, is looked for only where the plasmon lies under 5 eV.", "At 633 nm, by axis, ε is −8.4 + 9.5i across c and −3.3 + 11i along c. Depending on the polarisation, it reflects 65% across c and 51% along c, a contrast of 14 points.", "Between 0.5 and 5 eV, a small sphere of it in water absorbs with its most prominent peak at 2.80 eV, where its cross-section for each volume is 38 μm² per μm³ and ε is −1.4 + 6.7i for the polarisation that absorbs most. The sphere's plasmon needs ε₁ near −3.5 and a small ε₂.", "From 5.72 eV to 6.11 eV, ε₁ is negative for one polarisation and positive for another, and that is the widest of several such stretches. But to count as hyperbolic it has to be larger in size than ε₂ in both, and no such range is 0.05 eV wide. Within that stretch it comes nearest at 5.92 eV, where ε is −1.4 + 7.1i across c and 1.3 + 7.4i along c."]}, "run_times": {"this_property": ["r²SCAN single point with independent-particle optics (8 atoms, 392 k-points, 148 bands, k·p interpolation between the k-points): 2.1 min on 4 vCPUs (AMD EPYC)."]}}